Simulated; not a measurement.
{"formula": "Zr6CN2", "space_group": "P-31m", "property": "phonon-limited electrical resistivity", "method": {"name": "An attempt at harmonic phonons and their coupling to each spin's electrons by linear response in PBEsol, without spin–orbit coupling", "program": "dft", "known_error": "It leaves out magnons and disorder of the spins, and in our tests it gave 0.24 to 0.79 times the measured resistivities of seven magnets that are ordered at 300 K, and Fe's current a polarisation of 21%, against 77% measured in a film (arXiv:2412.20531)."}, "notes": ["It's in PBEsol since we don't run r²SCAN's linear response on magnets."], "caution": "The crystal's structure or ground state is in some doubt; see the notes after the results.", "structure": {"cell": {"a": 5.704, "c": 5.323}, "sites": [["Zr", "6k", 0.3351, 0, 0.2391], ["C", "1a", 0, 0, 0], ["N", "2c", "1/3", "2/3", 0]], "relaxed_in": "r²SCAN", "starting_structure": "a calculated one from the Alexandria database"}, "values": {"resistivity_300K_microohm_cm": null}, "ground_state": {"method": "r²SCAN", "program": "dft", "energy_above_hull_meV_per_atom": 41, "magnetic_order": "ferromagnetic", "kind_of_order_is_decided_in_this_method": false}, "notes_on_the_results": {"notes": ["No value is given. PBEsol loses its moments, so the response would be of another state than the ground state's. Either state may be the real one.", "The remaining notes are on the crystal's structure and ground state.", "The magnetic order is undecided, since a rougher run with opposed spins, which are slight within the atomic spheres, ended near or below parallel spins and wasn't followed up. DFT often gives a metal weak moments that the real one lacks, so this one's may not be real."]}, "run_times": {"this_property": ["PBEsol single point, 3 runs (9 atoms): from 10 s (80 k-points, spin-polarised) to 31 s (768 k-points, spin-polarised) on 4 vCPUs (AMD EPYC), summing to 53 s.", "PBEsol relaxation (9 atoms, 7×7×7 k-mesh, 6 steps): 12 s on 4 vCPUs (AMD EPYC).", "Together these used 4.3 vCPU-minutes."]}}